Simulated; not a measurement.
{"property": "core-level binding energies and their shifts (XPS)", "surface": "bare NiSi(010), in the setting Pnma, whose b is the shortest axis", "species": "NH2 (amino radical), adsorbed whole. Its N is bonded to 1 Si of the surface.", "structure_from": "r²SCAN+rVV10 in our DFT code relaxed it, after a search with a learned potential. It's the lowest structure found in which the adsorbate stays whole, and its reactions, which may lead lower, weren't searched for. In that functional it lies at -3.59 eV from the clean slab and the free adsorbate.", "series": ["Core levels after adsorption of NHx on bare NiSi(010), in the setting Pnma, whose b is the shortest axis, changing the number of H", "Core levels after adsorption of the radicals CH3, NH2, OH and F on bare NiSi(010), in the setting Pnma, whose b is the shortest axis, changing the element", "Core levels after adsorption of NH2 on bare silicides and aluminides, changing the compound"], "slab": "The slab was cut from the bulk crystal, with 5 atomic layers. The lowest 2 are held at the bulk's places. Here its cell has 40 Ni, 40 Si, N and 2 H in all, on 1.13 nm², which makes 0.89 of the added species per nm². This five-layer slab takes a (1×2) distortion of up to 0.5 Å, which is calculated and not a measured one, and an adsorbate can change it. The clean face is metastable, as a rearranged form of a slab of 80 atoms lies about 0.1 eV lower in r²SCAN+rVV10.", "definition": "A binding energy is the energy that takes one electron out of that atom's core shell, with the other electrons relaxed and the nuclei held, as in the main line of an X-ray photoelectron spectrum (XPS). It counts from the Fermi level. For a shift from a gas, the clean face's work function is added. A shift is this line less the other, so that a positive one is a higher binding energy. Its initial-state part is the change in the depth of the shell's Kohn–Sham level without a hole, and its final-state part is the rest, which is negative where the hole is better screened. Satellites, multiplets and vibrations are left out.", "method": "Plane-wave PAW DFT in VASP 6.6.1, in r²SCAN, RPBE and PBEsol, all on that one structure, with a cutoff of 450 eV, real-space projectors, Gaussian smearing of 0.15 eV, a shifted 3×3 mesh, and the Coulomb kernel cut off across the vacuum. The PAW files are Ni, Si_GW, N_GW and H. Each energy is the difference of two self-consistent total energies, with and without the hole (ΔSCF). The hole is spherical and has no spin, and the rest of the core is frozen. The runs have no spin. The electron goes to the Fermi level. Our own classical correction, for a charge and its mirror image with the calculated dipole, takes out the repulsion of the hole's periodic images. Charges are Bader's, from critic2, and count the hole's own. They're only a rough guide to a shift, since a hole makes its atom's basin swell, and the border between two atoms of one element moves easily. So a species' gain of Bader electrons overstates what the hole draws from the slab, most of all where its atom is bonded to the surface. A bond here is a distance within about 0.4 Å of the sum of two covalent radii.", "scale": "The calculation gives only differences, so each functional is made to match one measured line of each element, which no shift depends on: N 1s at 405.52 eV in NH3 gas (as given by Jana and Herbert, 2023); Si 2p3/2 at 107.1 eV in SiH4 gas (our estimate from the 107.3 eV that Ozaki et al., 2016 give for Si 2p, which we take for the doublet's centre); Ni 2p3/2 at 852.8 eV from the Fermi level in NiAl (as given by Hsu et al., 1988).", "known_errors": "Our lab check was on faces of metals, clean and with atoms or small molecules. r²SCAN missed 19 measured shifts of the substrate's own top atoms by 0.07 eV on average, or 20% of their mean size (RPBE by 0.06 eV and PBEsol by 0.06 eV), and by 0.1 at most, and had the right sign in 15 of the 15 of 0.2 eV or more. It missed 34 binding energies by 0.20 eV on average, or 0.05% (RPBE by 0.26 eV and PBEsol by 0.27 eV), and by 0.7 at most. In a change of those from one species or surface to another it missed by 0.29 eV, or 23% of the changes' mean size. That met our own marks. It had no case like this one, with such a species on this sort of substrate, so these values' errors may be larger. The scale of Ni is set in a metallic crystal, and carries over to other materials less well. On such scales r²SCAN's binding energies of gases were off from measurements by -0.1 to +0.1 eV for Sn, -1.2 to -0.3 eV for Ti, -1.1 to -0.3 eV for Cr, +0.3 to +0.4 eV for Fe and +0.2 to +0.9 eV for Co (at most 0.3%), and no other element was tested. A distance between such a line and another element's has that error too, and shifts between like compounds should be surer. On the molecules by which we chose the PAW files, r²SCAN's shifts differed on average from those of all-electron PySCF, whose whole core relaxes, by 0.04 eV for N (1%; 8 molecules; 0.02 eV in the final-state part alone), 0.18 eV for Si (7%; 6 molecules; 0.11 eV in the final-state part alone) and 0.08 eV for Ni (8%; 3 molecules; 0.23 eV in the final-state part alone). In tests on Al, Cu or Ru, a line moved by 0.02 eV on average and 0.07 at most with the holes twice as far apart, at the same coverage (6 holes, in PBEsol); by 0.01 eV on average and 0.02 at most with a finer k-mesh (6 holes, in PBEsol); by 0.04 eV on average and 0.14 at most with a cutoff of 600 eV and exact projectors (6 holes, in r²SCAN). At the top of a tall species the holes' distance moved one by 0.11 eV. No thicker slab of a metal was tested. No shift of a surface species from a free molecule was checked against measurements, and such a one also has the error of the face's vacuum level. The lines are for this coverage, and include the field of the species in the other cells. In three PBEsol tests outside metals, a quarter of the coverage moved a line by 0.14 to 0.37 eV, or 14 to 27% of the species' change to the vacuum level. A line also depends on its structure: bonds 0.02 Å shorter moved one molecule's Hf 4f by 0.22 eV.", "substrate": {"about": "Its own lines are of a hole in a supercell of 96 atoms of the bulk crystal, at the slab's calculated lattice. The scales' crystals have lattices of their own, so even a pure metal's line can differ a little from the one that sets its scale.", "binding_energy_eV": {"Ni 2p3/2": {"r²SCAN": 853.74, "RPBE": 853.68, "PBEsol": 853.66}, "Si 2p3/2": {"r²SCAN": 99.57, "RPBE": 99.68, "PBEsol": 99.77}}, "clean_face's_work_function_eV": {"r²SCAN": 4.72, "RPBE": 4.54, "PBEsol": 4.73}, "work_function_with_the_species_in_r²SCAN_eV": 4.43}, "lines": [{"line": "N 1s", "atom": "N1", "which_is": "N in NH2, bonded to 2 H, and to Si of the surface", "atoms_like_it_with_itself": 1, "bond_lengths_ang": {"H": [1.01, 1.01], "surface Si": [1.71]}, "height_over_the_clean_face's_outermost_heavy_atom_ang": 1.8, "binding_energy_eV": {"r²SCAN": 397.89, "RPBE": 397.91, "PBEsol": 397.95}, "shifts": [{"from": "free NH3's N bonded to 3 H", "eV": {"r²SCAN": -2.91, "RPBE": -3.08, "PBEsol": -2.84}, "initial-state_part_in_r²SCAN_eV": 0.89, "final-state_part_in_r²SCAN_eV": -3.8}], "in_r²SCAN": {"bader_charge_without_and_with_the_hole_e": [-1.64, -1.44], "species'_gain_of_bader_electrons_with_the_hole": 0.33, "correction_for_the_hole's_images_already_included_eV": -0.02}}, {"line": "Si 2p3/2", "atom": "Si2", "which_is": "surface Si bonded to 4 Ni and Si, and to N of the species", "atoms_like_it_with_itself": 1, "bond_lengths_ang": {"Ni": [2.27, 2.39, 2.42, 2.48], "Si": [2.51], "species N": [1.71]}, "height_over_the_clean_face's_outermost_heavy_atom_ang": 0.2, "binding_energy_eV": {"r²SCAN": 99.62, "RPBE": 99.69, "PBEsol": 99.79}, "shifts": [{"from": "the substrate's own line", "eV": {"r²SCAN": 0.05, "RPBE": 0.01, "PBEsol": 0.02}, "initial-state_part_in_r²SCAN_eV": -0.18, "final-state_part_in_r²SCAN_eV": 0.23}], "in_r²SCAN": {"bader_charge_without_and_with_the_hole_e": [1.09, 0.41], "correction_for_the_hole's_images_already_included_eV": 0.0}}], "agreement_of_the_functionals": {"shifts_whose_sign_they_agree_on": 1, "shifts_whose_sign_they_disagree_on": 0, "other_shifts_within_0.1_eV_of_zero_in_one_or_more": 1, "their_mean_span": "0.14 eV, or 9% of the shifts' mean size"}, "clean_face's_top_atoms'_binding_energies_in_r²SCAN_eV": ["Si bonded to 4 Ni and Si, 0.0 Å deep: 98.99", "Si bonded to 5 Ni, 0.0 Å deep: 99.49", "Si bonded to 6 Ni and Si, 1.7 Å deep: 99.35"], "structure": {"about": "In Å, with z along the outward normal. The atoms with lines are numbered, and the rest of the species and the slab's nearest atoms follow.", "cell_ang": [[10.179, 0.0, 0.0], [0.0, 11.095, 0.0], [0.0, 0.0, 20.0]], "atoms": ["N1 0.00 0.00 0.00", "Si2 -0.29 0.57 -1.58", "H -0.10 -0.97 0.27", "H 0.35 0.59 0.74", "Ni -1.98 2.07 -1.79", "Ni -1.84 -0.45 -3.09", "Ni 0.58 2.81 -1.88", "Ni 0.68 -1.05 -3.19", "Si 1.56 1.15 -3.18", "Si -0.98 3.05 -3.47", "Si 2.26 -2.13 -1.77", "Ni 0.56 -3.54 -1.78", "Si -0.25 0.08 -4.96", "Si -2.81 -2.09 -1.72"]}, "run_times": ["the ground state of a slab in VASP, in PBEsol and then RPBE and then r²SCAN (83 atoms): 1,238 s on 16 vCPUs (AMD EPYC).", "a core hole of a slab in VASP, in PBEsol and then RPBE and then r²SCAN, 2 runs (83 atoms): 1,580 to 1,945 s each on 16 vCPUs (AMD EPYC)."]}